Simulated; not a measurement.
{"formula": "Mg3MnTe4", "space_group": "Pmn2_1", "property": "infrared spectrum", "method": {"name": "r²SCAN+rVV10, from the harmonic vibrations at Γ and the Born charges, with those charges from Berry phases, and with the electronic permittivity in HSE06", "program": "dft", "known_error": "In our tests of r²SCAN on 200 measured infrared and Raman lines of 41 crystals, half of the frequencies were within 1.6% and nine in ten within 7%, soft ones worst, but no intensity was compared with a measurement; none of those tests was on a magnet."}, "notes": ["By symmetry, the optical modes are 10A2, seen in Raman spectra alone; and 13A1 + 9B1 + 13B2, seen in both Raman and infrared spectra.", "Only a few kinds of bond are examined in naming a mode's motion, so it may also stretch others.", "The magnetic order has less symmetry than the atoms, and the modes are averaged over its domains, so any splitting that it causes is left out.", "The lines are at their harmonic, transverse frequencies. Stability away from Γ wasn't calculated. Intensities are areas, averaged over directions and for a mole of the formula as it's written. A relative one has the largest as 100, and is null where symmetry forbids the line. Brackets give the direction of the field that is absorbed. Only the main shares of the kinetic energy are given.", "The values leave out spin–orbit coupling.", "The remaining notes are on the crystal's structure and ground state.", "Without a U, the gap in r²SCAN+rVV10 of a compound with moments on an open d shell can be several times too narrow.", "With spin–orbit coupling a gap in r²SCAN+rVV10 is usually too narrow, so it needn't be nearer the real one than the gap without.", "r²SCAN+rVV10 can choose the wrong magnetic order, or give one to a crystal that really has none."], "caution": "Some of these results are doubtful; see the notes after them.", "structure": {"cell": {"a": 9.067, "b": 7.847, "c": 7.399}, "sites": [["Mg", "2a", 0, 0.1649, 0], ["Mg", "4b", 0.2496, 0.3327, 0.4995], ["Mn", "2a", 0, 0.8326, 0.4994], ["Te", "2a", 0, 0.161, 0.6224], ["Te", "2a", 0, 0.8318, 0.1298], ["Te", "4b", 0.2468, 0.6688, 0.622]], "relaxed_in": "r²SCAN+rVV10", "starting_structure": "a calculated one from the Alexandria database"}, "values": {"infrared_active_lines": 35, "strongest_line_cm-1": 236, "its_intensity_km_per_mol": 467, "total_intensity_km_per_mol": 1861, "highest_polar_longitudinal_frequency_cm-1": 286, "lines": [{"frequency_cm-1": 37, "symmetry": "A2", "relative_intensity": null, "raman_active": true, "kinetic_energy": "Te 76%, Mn 17%"}, {"frequency_cm-1": 38, "symmetry": "A1 (∥ c)", "relative_intensity": 0, "raman_active": true, "kinetic_energy": "Te 80%"}, {"frequency_cm-1": 39, "symmetry": "A2", "relative_intensity": null, "raman_active": true, "kinetic_energy": "Te 84%, Mg 15%"}, {"frequency_cm-1": 53, "symmetry": "B1 (∥ a)", "relative_intensity": 0, "raman_active": true, "kinetic_energy": "Te 78%"}, {"frequency_cm-1": 54, "symmetry": "B2 (∥ b)", "relative_intensity": 0, "raman_active": true, "kinetic_energy": "Te 73%, Mn 22%"}, {"frequency_cm-1": 56, "symmetry": "A2", "relative_intensity": null, "raman_active": true, "kinetic_energy": "Te 84%, Mg 15%"}, {"frequency_cm-1": 57, "symmetry": "A1 (∥ c)", "relative_intensity": 0, "raman_active": true, "kinetic_energy": "Te 77%"}, {"frequency_cm-1": 58, "symmetry": "B2 (∥ b)", "relative_intensity": 0, "raman_active": true, "kinetic_energy": "Te 83%"}, {"frequency_cm-1": 59, "symmetry": "B1 (∥ a)", "relative_intensity": 0, "raman_active": true, "kinetic_energy": "Te 84%"}, {"frequency_cm-1": 69, "symmetry": "B2 (∥ b)", "relative_intensity": 0, "raman_active": true, "kinetic_energy": "Te 76%"}, {"frequency_cm-1": 70, "symmetry": "A1 (∥ c)", "relative_intensity": 0, "raman_active": true, "kinetic_energy": "Te 73%, Mn 19%"}, {"frequency_cm-1": 70, "symmetry": "A2", "relative_intensity": null, "raman_active": true, "kinetic_energy": "Te 81%"}, {"frequency_cm-1": 72, "symmetry": "B1 (∥ a)", "relative_intensity": 0, "raman_active": true, "kinetic_energy": "Te 82%"}, {"frequency_cm-1": 73, "symmetry": "A1 (∥ c)", "relative_intensity": 0, "raman_active": true, "kinetic_energy": "Te 82%, Mg 16%"}, {"frequency_cm-1": 99, "symmetry": "A2", "relative_intensity": null, "raman_active": true, "kinetic_energy": "Te 92%"}, {"frequency_cm-1": 100, "symmetry": "B2 (∥ b)", "relative_intensity": 0, "raman_active": true, "kinetic_energy": "Te 92%"}, {"frequency_cm-1": 107, "symmetry": "B2 (∥ b)", "relative_intensity": 0, "raman_active": true, "kinetic_energy": "Te 94%"}, {"frequency_cm-1": 114, "symmetry": "B1 (∥ a)", "relative_intensity": 0, "raman_active": true, "kinetic_energy": "Te 100%"}, {"frequency_cm-1": 116, "symmetry": "A1 (∥ c)", "relative_intensity": 0, "raman_active": true, "kinetic_energy": "Te 100%"}, {"frequency_cm-1": 119, "symmetry": "B2 (∥ b)", "relative_intensity": 0, "raman_active": true, "kinetic_energy": "Te 97%"}, {"frequency_cm-1": 121, "symmetry": "A1 (∥ c)", "relative_intensity": 0, "raman_active": true, "kinetic_energy": "Te 100%"}, {"frequency_cm-1": 184, "symmetry": "B1 (∥ a)", "relative_intensity": 17, "raman_active": true, "kinetic_energy": "Mn 74%, Te 25%", "motion": "stretches Mn–Te"}, {"frequency_cm-1": 185, "symmetry": "A1 (∥ c)", "relative_intensity": 20, "raman_active": true, "kinetic_energy": "Mn 71%, Te 29%", "motion": "stretches Mn–Te"}, {"frequency_cm-1": 186, "symmetry": "A1 (∥ c)", "relative_intensity": 0, "raman_active": true, "kinetic_energy": "Mn 73%, Te 27%", "motion": "stretches Mn–Te"}, {"frequency_cm-1": 186, "symmetry": "A2", "relative_intensity": null, "raman_active": true, "kinetic_energy": "Mn 73%, Te 27%", "motion": "stretches Mn–Te"}, {"frequency_cm-1": 187, "symmetry": "B2 (∥ b)", "relative_intensity": 0, "raman_active": true, "kinetic_energy": "Mn 71%, Te 29%", "motion": "stretches Mn–Te"}, {"frequency_cm-1": 188, "symmetry": "B2 (∥ b)", "relative_intensity": 19, "raman_active": true, "kinetic_energy": "Mn 69%, Te 30%", "motion": "stretches Mn–Te"}, {"frequency_cm-1": 235, "symmetry": "A1 (∥ c)", "relative_intensity": 0, "raman_active": true, "kinetic_energy": "Mg 83%, Te 16%", "motion": "stretches Mg–Te"}, {"frequency_cm-1": 235, "symmetry": "B1 (∥ a)", "relative_intensity": 1, "raman_active": true, "kinetic_energy": "Mg 83%, Te 17%", "motion": "stretches Mg–Te"}, {"frequency_cm-1": 235, "symmetry": "B2 (∥ b)", "relative_intensity": 8, "raman_active": true, "kinetic_energy": "Mg 84%, Te 16%", "motion": "stretches Mg–Te"}, {"frequency_cm-1": 235, "symmetry": "A2", "relative_intensity": null, "raman_active": true, "kinetic_energy": "Mg 84%, Te 16%", "motion": "stretches Mg–Te"}, {"frequency_cm-1": 236, "symmetry": "A1 (∥ c)", "relative_intensity": 100, "raman_active": true, "kinetic_energy": "Mg 84%, Te 16%", "motion": "stretches Mg–Te"}, {"frequency_cm-1": 236, "symmetry": "A2", "relative_intensity": null, "raman_active": true, "kinetic_energy": "Mg 84%, Te 16%", "motion": "stretches Mg–Te"}, {"frequency_cm-1": 238, "symmetry": "B1 (∥ a)", "relative_intensity": 28, "raman_active": true, "kinetic_energy": "Mg 84%, Te 16%", "motion": "stretches Mg–Te"}, {"frequency_cm-1": 240, "symmetry": "A2", "relative_intensity": null, "raman_active": true, "kinetic_energy": "Mg 84%, Te 16%", "motion": "stretches Mg–Te"}, {"frequency_cm-1": 240, "symmetry": "B2 (∥ b)", "relative_intensity": 74, "raman_active": true, "kinetic_energy": "Mg 84%, Te 16%", "motion": "stretches Mg–Te"}, {"frequency_cm-1": 242, "symmetry": "A1 (∥ c)", "relative_intensity": 6, "raman_active": true, "kinetic_energy": "Mg 85%", "motion": "stretches Mg–Te"}, {"frequency_cm-1": 244, "symmetry": "B1 (∥ a)", "relative_intensity": 54, "raman_active": true, "kinetic_energy": "Mg 85%, Te 15%", "motion": "stretches Mg–Te"}, {"frequency_cm-1": 248, "symmetry": "B1 (∥ a)", "relative_intensity": 28, "raman_active": true, "kinetic_energy": "Mg 95%", "motion": "stretches Mg–Te"}, {"frequency_cm-1": 252, "symmetry": "A1 (∥ c)", "relative_intensity": 7, "raman_active": true, "kinetic_energy": "Mg 96%", "motion": "stretches Mg–Te"}, {"frequency_cm-1": 255, "symmetry": "A2", "relative_intensity": null, "raman_active": true, "kinetic_energy": "Mg 90%", "motion": "stretches Mg–Te"}, {"frequency_cm-1": 257, "symmetry": "B2 (∥ b)", "relative_intensity": 15, "raman_active": true, "kinetic_energy": "Mg 92%", "motion": "stretches Mg–Te"}, {"frequency_cm-1": 258, "symmetry": "A1 (∥ c)", "relative_intensity": 8, "raman_active": true, "kinetic_energy": "Mg 96%", "motion": "stretches Mg–Te"}, {"frequency_cm-1": 261, "symmetry": "B2 (∥ b)", "relative_intensity": 11, "raman_active": true, "kinetic_energy": "Mg 93%", "motion": "stretches Mg–Te"}, {"frequency_cm-1": 269, "symmetry": "B2 (∥ b)", "relative_intensity": 2, "raman_active": true, "kinetic_energy": "Mg 95%", "motion": "stretches Mg–Te"}]}, "ground_state": {"method": "r²SCAN+rVV10", "program": "dft", "energy_above_hull_meV_per_atom": 14, "magnetic_order": "antiferromagnetic"}, "notes_on_the_results": {"notes": ["Those differ slightly, which adds to the error of any difference between the runs, and can by itself fail a check.", "The field's k-mesh was a little too coarse. So HSE06's response is corrected by half of the change that PBEsol+U shows from that mesh to a converged one, since HSE06's electronic permittivity changed by about that share in our tests. Uncorrected, the mean electronic permittivity is 5.14. In our tests HSE06's electronic permittivity was 5% below the measured one in MnO, and 7 to 25% below PBEsol+U's in four oxides.", "The Born charges, as means over directions and each element's atoms, are 1.94 for Mg, 1.79 for Mn and −1.90 for Te.", "The remaining notes are on the crystal's structure and ground state.", "The ground state's band edges weren't searched for again with spin–orbit coupling, so its gap with that may be too wide."]}, "run_times": {"this_property": ["r²SCAN+rVV10 finite-difference Γ-point phonons with their ground state (32 atoms, 16 k-points, spin-polarised): 33 min on 16 vCPUs (Intel Xeon).", "r²SCAN+rVV10 single point with Berry-phase polarisation, 49 runs (32 atoms, 36 k-points, spin-polarised): 55 s to 5.9 min each on 16 vCPUs (Intel Xeon), summing to 2.0 h.", "HSE06 single point (32 atoms, 9 k-points, spin-polarised): 3.0 min on 16 vCPUs (Intel Xeon).", "HSE06 DFPT permittivity and Born charges with their ground state (32 atoms, 9 k-points, spin-polarised): 4.4 h on 32 vCPUs (Intel Xeon).", "PBEsol+U single point, 2 runs (32 atoms, spin-polarised): 15 s (12 k-points) and 33 s (40 k-points) on 16 vCPUs (Intel Xeon).", "PBEsol+U single point with band energies, 2 runs (32 atoms, 40 k-points, spin-polarised): 42 s (bands at 5 k-points) and 2.1 min (bands at 56 k-points) on 16 vCPUs (Intel Xeon).", "PBEsol+U DFPT permittivity and Born charges with their ground state (32 atoms, 9 k-points, spin-polarised): 40 min on 16 vCPUs (Intel Xeon).", "PBEsol+U DFPT permittivity and Born charges with their ground state (32 atoms, 16 k-points, further k-points of its own for the field's response, spin-polarised): 3.5 min on 16 vCPUs (Intel Xeon).", "Together these used 197 vCPU-hours."]}}